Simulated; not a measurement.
{"formula": "SrMg2ZnF8", "space_group": "Cmmm", "property": "infrared spectrum", "method": {"name": "r²SCAN, from the harmonic vibrations at Γ and the Born charges", "program": "dft", "known_error": "In our tests of r²SCAN on 200 measured infrared and Raman lines of 41 crystals, half of the frequencies were within 1.6% and nine in ten within 7%, soft ones worst, but no intensity was compared with a measurement."}, "notes": ["By symmetry, the optical modes are 5Ag + 3B1g + 3B2g + 4B3g, seen in Raman spectra alone; 6B1u + 5B2u + 6B3u, seen in infrared spectra alone; and Au, seen in neither.", "Only a few kinds of bond are examined in naming a mode's motion, so it may also stretch others.", "The lines are at their harmonic, transverse frequencies. Stability away from Γ wasn't calculated. Intensities are areas, averaged over directions and for a mole of the formula as it's written. A relative one has the largest as 100, and is null where symmetry forbids the line. Brackets give the direction of the field that is absorbed. Only the main shares of the kinetic energy are given.", "The remaining notes are on the crystal's structure and ground state.", "The gap of a halide in r²SCAN is typically 25 to 35% too narrow, by our tests."], "caution": "Some of these results are doubtful; see the notes after them.", "values": {"infrared_active_lines": 17, "strongest_line_cm-1": 472, "its_intensity_km_per_mol": 756, "total_intensity_km_per_mol": 3018, "highest_polar_longitudinal_frequency_cm-1": 598, "lines": [{"frequency_cm-1": 31, "symmetry": "B1g", "relative_intensity": null, "raman_active": true, "kinetic_energy": "F 100%"}, {"frequency_cm-1": 41, "symmetry": "B3u (∥ a)", "relative_intensity": 5, "raman_active": false, "kinetic_energy": "Sr 52%, F 36%"}, {"frequency_cm-1": 92, "symmetry": "B2u (∥ b)", "relative_intensity": 1, "raman_active": false, "kinetic_energy": "Sr 47%, Zn 28%, F 25%"}, {"frequency_cm-1": 135, "symmetry": "B2u (∥ b)", "relative_intensity": 44, "raman_active": false, "kinetic_energy": "F 51%, Zn 48%"}, {"frequency_cm-1": 142, "symmetry": "B1u (∥ c)", "relative_intensity": 0, "raman_active": false, "kinetic_energy": "F 35%, Mg 30%, Sr 27%"}, {"frequency_cm-1": 146, "symmetry": "B3g", "relative_intensity": null, "raman_active": true, "kinetic_energy": "F 100%"}, {"frequency_cm-1": 159, "symmetry": "B1g", "relative_intensity": null, "raman_active": true, "kinetic_energy": "F 100%"}, {"frequency_cm-1": 160, "symmetry": "Au", "relative_intensity": null, "raman_active": false, "kinetic_energy": "F 100%"}, {"frequency_cm-1": 172, "symmetry": "B3u (∥ a)", "relative_intensity": 10, "raman_active": false, "kinetic_energy": "F 58%, Zn 39%"}, {"frequency_cm-1": 187, "symmetry": "B3g", "relative_intensity": null, "raman_active": true, "kinetic_energy": "F 89%", "motion": "stretches Mg–F"}, {"frequency_cm-1": 217, "symmetry": "B3g", "relative_intensity": null, "raman_active": true, "kinetic_energy": "Mg 75%, F 25%"}, {"frequency_cm-1": 217, "symmetry": "B3u (∥ a)", "relative_intensity": 17, "raman_active": false, "kinetic_energy": "F 81%"}, {"frequency_cm-1": 232, "symmetry": "B1u (∥ c)", "relative_intensity": 0, "raman_active": false, "kinetic_energy": "Zn 55%, Sr 28%, F 17%"}, {"frequency_cm-1": 256, "symmetry": "B2g", "relative_intensity": null, "raman_active": true, "kinetic_energy": "F 64%, Mg 36%"}, {"frequency_cm-1": 256, "symmetry": "B2u (∥ b)", "relative_intensity": 0, "raman_active": false, "kinetic_energy": "F 62%, Mg 28%", "motion": "stretches Zn–F"}, {"frequency_cm-1": 273, "symmetry": "B1g", "relative_intensity": null, "raman_active": true, "kinetic_energy": "F 100%"}, {"frequency_cm-1": 277, "symmetry": "B3g", "relative_intensity": null, "raman_active": true, "kinetic_energy": "F 87%", "motion": "stretches Mg–F"}, {"frequency_cm-1": 286, "symmetry": "B1u (∥ c)", "relative_intensity": 84, "raman_active": false, "kinetic_energy": "F 58%, Mg 37%", "motion": "stretches Mg–F"}, {"frequency_cm-1": 297, "symmetry": "B2g", "relative_intensity": null, "raman_active": true, "kinetic_energy": "F 85%"}, {"frequency_cm-1": 315, "symmetry": "Ag", "relative_intensity": null, "raman_active": true, "kinetic_energy": "F 96%", "motion": "stretches Zn–F and Mg–F"}, {"frequency_cm-1": 317, "symmetry": "B1u (∥ c)", "relative_intensity": 38, "raman_active": false, "kinetic_energy": "F 81%", "motion": "stretches Mg–F"}, {"frequency_cm-1": 321, "symmetry": "B2u (∥ b)", "relative_intensity": 0, "raman_active": false, "kinetic_energy": "F 67%, Sr 20%"}, {"frequency_cm-1": 341, "symmetry": "B1u (∥ c)", "relative_intensity": 15, "raman_active": false, "kinetic_energy": "F 79%"}, {"frequency_cm-1": 344, "symmetry": "Ag", "relative_intensity": null, "raman_active": true, "kinetic_energy": "Mg 50%, F 50%"}, {"frequency_cm-1": 360, "symmetry": "B2u (∥ b)", "relative_intensity": 82, "raman_active": false, "kinetic_energy": "F 52%, Mg 45%", "motion": "stretches Mg–F"}, {"frequency_cm-1": 362, "symmetry": "B3u (∥ a)", "relative_intensity": 0, "raman_active": false, "kinetic_energy": "F 44%, Mg 33%, Zn 20%", "motion": "stretches Zn–F"}, {"frequency_cm-1": 370, "symmetry": "B3u (∥ a)", "relative_intensity": 0, "raman_active": false, "kinetic_energy": "F 87%"}, {"frequency_cm-1": 439, "symmetry": "Ag", "relative_intensity": null, "raman_active": true, "kinetic_energy": "F 68%, Mg 32%"}, {"frequency_cm-1": 452, "symmetry": "B1u (∥ c)", "relative_intensity": 1, "raman_active": false, "kinetic_energy": "F 88%", "motion": "stretches Zn–F and Mg–F"}, {"frequency_cm-1": 462, "symmetry": "B2g", "relative_intensity": null, "raman_active": true, "kinetic_energy": "F 51%, Mg 49%", "motion": "stretches Mg–F"}, {"frequency_cm-1": 472, "symmetry": "B3u (∥ a)", "relative_intensity": 100, "raman_active": false, "kinetic_energy": "F 51%, Mg 48%", "motion": "stretches Mg–F"}, {"frequency_cm-1": 477, "symmetry": "Ag", "relative_intensity": null, "raman_active": true, "kinetic_energy": "F 86%", "motion": "stretches Mg–F"}, {"frequency_cm-1": 510, "symmetry": "Ag", "relative_intensity": null, "raman_active": true, "kinetic_energy": "F 100%"}]}, "structure": {"cell": {"a": 6.798, "b": 7.033, "c": 6.505}, "sites": [["Sr", "2a", 0, 0, 0], ["Mg", "4l", 0, 0.5, 0.2646], ["Zn", "2d", 0, 0, 0.5], ["F", "4i", 0, 0.3326, 0], ["F", "4j", 0, 0.3049, 0.5], ["F", "8o", 0.2128, 0, 0.2849]], "relaxed_in": "r²SCAN", "starting_structure": "a calculated one from the Alexandria database"}, "ground_state": {"method": "r²SCAN", "program": "dft", "energy_above_hull_meV_per_atom": 92, "magnetic_order": "none"}, "notes_on_the_results": {"notes": ["The second strongest line, at 286 cm⁻¹, is 84% as strong as the strongest, so a small error could make them change places.", "The Born charges, as means over directions and each element's atoms, are 2.39 for Sr, 2.09 for Mg, 2.19 for Zn and −1.10 for F. A line's dipole needn't follow from the mean Born charges, since their principal values run from −1.44 to −0.73 for F."]}, "run_times": {"this_property": ["r²SCAN DFPT Γ-point phonons, permittivity and Born charges with their ground state (12 atoms, 72 k-points, further k-points of its own for the field's response): 22 s on 16 vCPUs (Intel Xeon)."]}}